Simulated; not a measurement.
{"formula": "SrInIrO6", "space_group": "P-31c", "property": "orbital make-up of the electronic states", "method": {"name": "r²SCAN, with Löwdin's projections of the states", "program": "our DFT code", "known_error": "In our tests on 61 crystals, our DFT code and VASP agreed within 0.05 eV on a centre and 1 point on a share nine times in ten, but another choice of orbitals often changes a share by 10 to 60% of itself, and typically moves a centre by 0.1 eV, or by 0.3 for an early metal's d and 0.7 for a metal's p."}, "notes": ["Our DFT code projects the states on free atoms' orbitals, made orthogonal by Löwdin's method, and our own script averages over energy, so counts and shares are approximate.", "A shell's centre is the mean energy of the middle 80% of its filled states, over all its element's atoms, and its marks are the means around their 10% and 90% points. Its count includes its share of the bonds, so a formally empty shell has one too.", "What a shell has below the lowest energy that is counted, as in the 2s bands of N, O and F, is left out, so its count can be short.", "Energies are from the Fermi level, and states are counted down to −12 eV, or −17 for In 5s. A shell may have gaps between its marks, so its centre is a mean and needn't be a level. Weight in a distant band can pull a mark far out, and the centre too.", "Densities of states are of both spins, and are converged to about 5%, except beside narrow peaks and in dips. Those at the Fermi level are averaged over about 0.1 eV, so beside a steep edge they take in its tail.", "The rest of the states lies in shells that aren't named, such as most elements' outer s, or in no orbital, as between the atoms. Most metals' empty p shells aren't projected on, so their neighbours' counts and shares take in part of that weight.", "The empty d shell of Sr is projected on for the shares, and not for the counts.", "The d shell of Sr is wide enough to take in part of the neighbours' states, so its weight at the Fermi level can be too high.", "These states are calculated without spin–orbit coupling, which would split In 5p and Ir 5d.", "The remaining notes are on the crystal's structure and ground state.", "Without a U, r²SCAN can turn an insulating oxide or halide with moments into a metal.", "The magnetic orders were compared without spin–orbit coupling, which is strong on Ir, and can change which is lowest.", "r²SCAN can give a metal moments that are too large, or that the real one lacks, and can choose the wrong order."], "structure": {"cell": {"a": 5.431, "c": 10.345}, "sites": [["Sr", "2b", 0, 0, 0], ["In", "2c", "1/3", "2/3", 0.25], ["Ir", "2d", "2/3", "1/3", 0.25], ["O", "12i", 0.0357, 0.3909, 0.6454]], "relaxed_in": "r²SCAN", "starting_structure": "a calculated one from the Alexandria database"}, "values": {"filled_shells": {"In 5s": {"electrons_per_atom": 0.5, "centre_eV": -4.86, "lower_mark_eV": -6.9, "upper_mark_eV": -2.6}, "In 5p": {"electrons_per_atom": 0.6, "centre_eV": -3.71, "lower_mark_eV": -6.5, "upper_mark_eV": -1.4}, "Ir 5d": {"electrons_per_atom": 5.8, "centre_eV": -5.57, "lower_mark_eV": -6.7, "upper_mark_eV": -1.1}, "O 2p": {"electrons_per_atom": 4.9, "centre_eV": -2.72, "lower_mark_eV": -6.1, "upper_mark_eV": -0.9}}, "states_at_the_fermi_level_per_eV_per_atom": 0.5, "mean_states_per_eV_per_atom_in_ranges_from_the_fermi_level": {"−1.5 to 0 eV": 0.63, "−0.3 to 0 eV": 0.44, "0 to 0.3 eV": 0.38, "0 to 1.5 eV": 0.3}, "shares_at_the_fermi_level_percent": {"O 2p": 61, "Ir 5d": 34, "Sr 4d": 1, "In 5p": 1, "the rest": 2}, "states_at_the_fermi_level_per_eV_per_atom_of_its_element": {"Sr 4d": 0.061, "In 5s": 0.016, "In 5p": 0.047, "Ir 5d": 1.52, "O 2p": 0.46}}, "ground_state": {"method": "r²SCAN", "program": "our DFT code", "energy_above_hull_meV_per_atom": 111, "magnetic_order": "ferromagnetic"}, "notes_on_the_results": {"notes": ["Within 1.5 eV of the Fermi level the density of states, per eV and atom and averaged over about 0.1 eV, is highest (1.14) at −1.15 eV. It stays above half of that from −2.43 to −0.98 eV, which reaches beyond those 1.5 eV. Within 1.5 eV of the Fermi level it is lowest (0.000) at the upper end of that range."]}, "run_times": {"this_property": ["Our DFT code, r²SCAN single point with density of states, 2 runs (18 atoms, 256 k-points, 1,372-point k-mesh for the density of states, spin-polarised): 2.0 to 2.1 min each on 16 vCPUs (AMD EPYC).", "Of these, the runs added for the analysis of the shells (methods run: r²SCAN) used 32 vCPU-minutes.", "Of these, the runs added for the analysis of the Fermi level (methods run: r²SCAN) used 34 vCPU-minutes.", "A calculation may also rest on runs that weren't added for it."]}}